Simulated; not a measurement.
{"formula": "Rb3Co2Br8", "space_group": "R-3m", "property": "electric field gradients and quadrupole couplings", "method": {"name": "r²SCAN+U+rVV10 (U = 2.3 eV on Co)", "program": "dft", "known_error": "In our tests on 74 crystals, none a known magnet or with a U, 83 quadrupole couplings lay typically 10% from the measured ones, but small ones can be far off, and in four salts with nearly degenerate d orbitals Fe's Mössbauer splittings were mostly 1.6 to 3 times too large."}, "notes": ["The gradients are for atoms at rest. Vzz is the tensor's principal value of largest size. A coupling is the size of eQVzz/h, for the isotope's tabulated quadrupole moment Q (Stone, IAEA, INDC(NDS)-0833, 2021). A site's number counts its element's sites in the structure's order.", "The gradients are those of the magnetic state, whose order, uneven filling of the orbitals or slight distortion can give a site a gradient or an asymmetry that the structure's symmetry forbids. Where it makes a site's atoms differ, the largest is given. An NQR line leaves out the hyperfine field of that order, which would split it.", "The remaining notes are on the crystal's structure and ground state.", "r²SCAN+U+rVV10 can choose the wrong magnetic order, or give one to a crystal that really has none."], "caution": "Some of these results are doubtful; see the notes after them.", "values": {"sites": {"Rb1": {"Vzz_1e21_V_per_m2": -3.0, "asymmetry": 0.0, "isotope": "87Rb", "quadrupole_coupling_size_MHz": 9.69, "highest_NQR_line_MHz": 4.85}, "Rb2": {"Vzz_1e21_V_per_m2": -0.94, "asymmetry": 0.0, "isotope": "87Rb", "quadrupole_coupling_size_MHz": 3.02, "highest_NQR_line_MHz": 1.51}, "Co": {"Vzz_1e21_V_per_m2": 0.34, "asymmetry": 0.0, "isotope": "59Co", "quadrupole_coupling_size_MHz": 3.5, "highest_NQR_line_MHz": 0.749}, "Br1": {"Vzz_1e21_V_per_m2": 17.4, "asymmetry": 0.0, "Vzz_axis": "along c (towards a neighbouring Co)", "isotope": "79Br", "quadrupole_coupling_size_MHz": 130, "highest_NQR_line_MHz": 64.9}, "Br2": {"Vzz_1e21_V_per_m2": 23.8, "asymmetry": 0.14, "Vzz_axis": "towards a neighbouring Co", "isotope": "79Br", "quadrupole_coupling_size_MHz": 178, "highest_NQR_line_MHz": 89.3}}}, "structure": {"cell": {"a": 7.26, "c": 28.613}, "sites": [["Rb", "3a", 0, 0, 0], ["Rb", "6c", 0, 0, 0.2065], ["Co", "6c", 0, 0, 0.4045], ["Br", "6c", 0, 0, 0.3218], ["Br", "18h", 0.1597, 0.8403, 0.1038]], "relaxed_in": "r²SCAN+U+rVV10 (U = 2.3 eV on Co)", "starting_structure": "a calculated one from the Alexandria database"}, "ground_state": {"method": "r²SCAN+U+rVV10", "program": "dft", "energy_above_hull_meV_per_atom": 68, "magnetic_order": "ferromagnetic", "kind_of_order_is_decided_in_this_method": false}, "notes_on_the_results": {"notes": ["By Löwdin's projections, Br1's p orbital along the axis of Vzz holds 1.77 electrons, and the two across it 1.93 each on average; Br2's p orbital along the axis of Vzz holds 1.71 electrons, and the two across it 1.93 each on average. These counts move charge from anions to cations, so they compare only between sites with like neighbours, and to about 0.03 electron. In our tests such counts followed large changes of a gradient, but not always those of about 10%.", "At Rb1, Rb2 and Co, a coarser mesh of k-points may change the gradient by up to a quarter, or by 0.04 × 10²¹ V/m² where it is small.", "The remaining notes are on the crystal's structure and ground state.", "The magnetic order is undecided, since the lowest states are too close to rank with confidence.", "The electrons with a U may settle in several states, and this is the lowest that a search found in this cell.", "The crystal comes out as a metal with its U, which suits insulators: a U favours moments, and an order of charges or orbitals that would open a gap can be missed."]}, "run_times": {"this_property": ["r²SCAN+U+rVV10 single point with electric field gradients, 2 runs (13 atoms, spin-polarised): 25 s (196 k-points) and 39 s (500 k-points) on 16 vCPUs (AMD EPYC).", "r²SCAN+U+rVV10 single point (13 atoms, 196 k-points, spin-polarised): 26 s on 16 vCPUs (AMD EPYC).", "Together these used 24 vCPU-minutes."]}}